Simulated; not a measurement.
{"formula": "YbS", "space_group": "Fm-3m", "property": "the elastic constants, and the bulk, shear and Young's moduli", "method": {"name": "small strains, starting from the crystal as relaxed in r²SCAN+rVV10", "program": "our DFT code", "run_in": "r²SCAN+rVV10", "as_run": ["Our DFT code strained the relaxed crystal, in r²SCAN+rVV10."], "in_general": "The cell is strained slightly along each independent direction, its atoms are relaxed, and the elastic constants are read from the stresses, in the ground state's own method and magnetic order. The moduli are Hill's means for a dense polycrystal at 0 K. They say how a perfect crystal gives at first, and nothing of when it yields or breaks. Our DFT code, VASP or ABINIT gives the forces and stresses, and our own scripts fit the constants to them. Outside our DFT code they also relax the atoms, and they correct VASP's stress for its cutoff."}, "notes": ["Our DFT code strained the relaxed crystal, in r²SCAN+rVV10."], "values": {"bulk_modulus_in_GPa": 72, "shear_modulus_in_GPa": 58, "Young's_modulus_in_GPa": 137}, "structure": {"cell": {"a": 5.524}, "sites": [["Yb", "4a", 0, 0, 0], ["S", "4b", 0.5, 0.5, 0.5]], "relaxed_in": "r²SCAN+rVV10", "starting_structure": "a measured one from the Crystallography Open Database"}, "notes_on_the_results": {"notes": ["Elastic constants in GPa (atoms relaxed under strains of about 2%): C₁₁ = 193, C₁₂ = 10.9, C₄₄ = 42.5.", "A polycrystal, by Hill's mean: bulk modulus 71.6 GPa, shear modulus 58.0 GPa, Young's modulus 137 GPa, Poisson's ratio 0.18."]}, "run_times": {"this_calculation": ["Our DFT code, r²SCAN+rVV10 relaxation in a fixed cell for the elastic constants, 2 runs (2 atoms, 21×21×21 k-mesh, 1 step): 14 to 32 s each on 16 vCPUs (Intel Xeon)."]}}